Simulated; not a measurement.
{"formula": "Sc3Te", "space_group": "Cmcm", "property": "a calculation that gave no result", "of": {"calculation": "magnetocrystalline anisotropy", "settings": {"functional": "r2SCAN", "self-consistent": false}}, "method": {"name": "magnetocrystalline anisotropy, for the crystal as relaxed in r²SCAN", "program": "dft"}, "caution": "The crystal's structure or ground state is in some doubt; see the notes after the results.", "structure": {"cell": {"a": 3.765, "b": 11.273, "c": 8.951}, "sites": [["Sc", "4c", 0, 0.055, 0.25], ["Sc", "8f", 0, 0.3661, 0.0369], ["Te", "4c", 0, 0.7651, 0.25]], "relaxed_in": "r²SCAN", "starting_structure": "a calculated one from the Alexandria database"}, "ground_state": {"method": "r²SCAN", "program": "dft", "energy_above_hull_meV_per_atom": 20, "magnetic_order": "ferromagnetic", "kind_of_order_is_decided_in_this_method": false}, "notes_on_the_results": {"notes": ["The anisotropy is not settled, since the spins' response to spin–orbit coupling could not be solved.", "The remaining notes are on the crystal's structure and ground state.", "The magnetic order is undecided, since the lowest states are too close to rank with confidence. DFT often gives a metal weak moments that the real one lacks, so this one's may not be real."]}, "run_times": {"this_calculation": ["r²SCAN single point with force-theorem magnetic anisotropy, stopped by an error (8 atoms, 300 k-points, spin-polarised): 36 s on 16 vCPUs (AMD EPYC)."]}}